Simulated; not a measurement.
{"formula": "RbGeSbS4", "space_group": "P2_1/c", "property": "electric field gradients and quadrupole couplings", "method": {"name": "r²SCAN+rVV10", "program": "dft", "known_error": "In our tests on 74 crystals, 83 quadrupole couplings of various elements lay typically 10% from the measured ones, and within 25% four times in five, though small ones can be far off."}, "notes": ["The gradients are for atoms at rest. Vzz is the tensor's principal value of largest size. A coupling is the size of eQVzz/h, for the isotope's tabulated quadrupole moment Q (Stone, IAEA, INDC(NDS)-0833, 2021). A site's number counts its element's sites in the structure's order.", "Spin–orbit coupling is left out, which can move the gradients at and beside Sb. In our tests it moved some heavy elements' by next to nothing, and Bi's in Bi₂Se₃ by over half.", "The remaining notes are on the crystal's structure and ground state.", "The gap in r²SCAN+rVV10 is typically 20 to 30% too narrow, by our tests."], "structure": {"cell": {"a": 6.421, "b": 6.984, "c": 18.498, "beta": 112.22}, "sites": [["Rb", "4e", 0.1594, 0.2263, 0.4596], ["Ge", "4e", 0.3248, 0.7052, 0.8492], ["Sb", "4e", 0.2592, 0.1727, 0.2177], ["S", "4e", 0.0932, 0.7272, 0.4098], ["S", "4e", 0.1051, 0.654, 0.7231], ["S", "4e", 0.4651, 0.0338, 0.1384], ["S", "4e", 0.4719, 0.5499, 0.1177]], "relaxed_in": "r²SCAN+rVV10", "starting_structure": "a guess, made by putting other elements into another crystal's structure, and relaxing or resizing it with learned potentials"}, "values": {"sites": {"Rb": {"Vzz_1e21_V_per_m2": 2.57, "asymmetry": 0.61, "isotope": "87Rb", "quadrupole_coupling_size_MHz": 8.29, "highest_NQR_line_MHz": 4.39}, "Ge": {"Vzz_1e21_V_per_m2": -5.91, "asymmetry": 0.53, "isotope": "73Ge", "quadrupole_coupling_size_MHz": 28.0, "highest_NQR_line_MHz": 4.56}, "Sb": {"Vzz_1e21_V_per_m2": -17.5, "asymmetry": 0.19, "Vzz_axis": "at 45° to its shortest bond (to S)", "isotope": "121Sb", "quadrupole_coupling_size_MHz": 229, "highest_NQR_line_MHz": 68.3}, "S1": {"Vzz_1e21_V_per_m2": -14.0, "asymmetry": 0.65, "isotope": "33S", "quadrupole_coupling_size_MHz": 23.5, "highest_NQR_line_MHz": 12.6}, "S2": {"Vzz_1e21_V_per_m2": -13.6, "asymmetry": 0.65, "isotope": "33S", "quadrupole_coupling_size_MHz": 22.9, "highest_NQR_line_MHz": 12.2}, "S3": {"Vzz_1e21_V_per_m2": -14.2, "asymmetry": 0.41, "isotope": "33S", "quadrupole_coupling_size_MHz": 23.8, "highest_NQR_line_MHz": 12.3}, "S4": {"Vzz_1e21_V_per_m2": 14.2, "asymmetry": 0.39, "isotope": "33S", "quadrupole_coupling_size_MHz": 23.8, "highest_NQR_line_MHz": 12.2}}}, "ground_state": {"method": "r²SCAN+rVV10", "program": "dft", "energy_above_hull_meV_per_atom": 0, "magnetic_order": "none"}, "notes_on_the_results": {"notes": ["By Löwdin's projections, Sb's p orbital along the axis of Vzz holds 0.88 electrons, and the two across it 0.71 each on average. These counts move charge from anions to cations, so they compare only between sites with like neighbours, and to about 0.03 electron. In our tests an imbalance of under 0.2 electron followed the gradient poorly."]}, "run_times": {"this_property": ["r²SCAN+rVV10 single point with electric field gradients (28 atoms, 60 k-points): 12 s on 16 vCPUs (AMD EPYC).", "r²SCAN+rVV10 single point (28 atoms, 60 k-points): 42 s on 16 vCPUs (Intel Xeon).", "Together these used 14 vCPU-minutes."]}}